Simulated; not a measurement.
{"material": "Cu in Ru", "family": "solutes and basal stacking faults in ruthenium and titanium", "design": {"metal": "Ru", "solute": "Cu"}, "subject": "A solute's effect on the basal stacking fault I₂ of an hcp metal", "method": "The DFT code: r²SCAN with PAW at 420 eV and Gaussian smearing of 0.2 eV, extrapolated to none. Periodic stacks of six basal layers of four atoms, with and without the intrinsic fault I₂, have their atoms relaxed in a fixed cell, on a mesh of 17×17×6 k-points in Ru and 15×15×6 in Ti. A solute's volume comes from the stress in a crystal of 96 atoms, which the learned potential PET-OMat (for Ru) or PET-MAD (for Ti) relaxes first. V, Cr, Mn, Fe and Co are given a starting spin. If that potential finds that a rattle lowers any stack with the solute, all four start from its rattled minima, on a coarser mesh.", "check_against_measurements": {"summary": "No measured slope was found for any hcp metal, so the checks are on others. Five solutes' slopes in Cu and Ag were off by 60% of their size, and the ratio between two pure fcc metals' faults by about 30%. A sixth slope, of Mg in Al (Kritzinger 1967), whose measured change is within its own error, was missed by 36 mJ/m² for each at.%. The one hcp metal with a measured fault, Co, came out with the wrong sign (−75 mJ/m², against 27, Korner 1983), and so isn't offered.", "properties": {"slope of the stacking-fault energy": {"bar": "unchecked", "least_change_taken_as_resolved": "20 mJ/m² per at.%"}}}, "limits": "All is at 0 K. The solute takes the place of a metal atom and lies at random, so it doesn't gather at the fault, and whether it would dissolve or precipitate isn't tested. Each solute has six images of itself two bond lengths away in its layer, with their spins parallel, and the slope is that between 0 and 4.2 at.%. A solute with spin starts from one state in each cell, and no lower one is sought.", "values": [{"property": "volume that one dissolved atom adds", "value": -1.188, "unit": "Å³"}, {"property": "stacking-fault energy of the pure metal", "value": 702.062, "unit": "mJ/m²"}, {"property": "slope of the stacking-fault energy", "value": -34.32, "unit": "mJ/m² per at.%"}], "report": "Ru is hcp here, with a = 2.704 Å, c = 4.262 Å and a bulk modulus of 339 GPa.\nIn the grain, Cu (in place of one Ru, 12 neighbours at 2.65–2.71 Å and the next at 3.77) changes the volume by -1.19 Å³, or -9% of one Ru atom's. The learned potential PET-OMat relaxed that cell, and r²SCAN relaxed it further.\nAt 0 K, the intrinsic stacking fault of pure Ru costs 702.1 mJ/m². With Cu as a quarter of the first, second or third layer from the fault, it costs 478.4, 552.9 or 645.9. Their mean, 559.1, stands for a random solution of 4.2 at.%, at that solution's own volume, so each at.% changes the fault's energy by -34.32 mJ/m².", "cells": [{"cell": "clean grain", "k_mesh": [5, 5, 5], "energy_eV": -565507.420461315, "stress_GPa": [[-0.1759, 0.0, -0.0], [0.0, -0.1759, -0.0], [-0.0, -0.0, -0.1115]], "total_site_moment_bohr_magnetons": 0.0, "start_made_by": "the ideal lattice", "start_angstrom": {"symbols": ["Ru", "Ru", "Ru", "Ru", "Ru", "Ru", "Ru", "Ru", "Ru", "Ru", "Ru", "Ru", "Ru", "Ru", "Ru", "Ru", "Ru", "Ru", "Ru", "Ru", "Ru", "Ru", "Ru", "Ru", "Ru", "Ru", "Ru", "Ru", "Ru", "Ru", "Ru", "Ru", "Ru", "Ru", "Ru", "Ru", "Ru", "Ru", "Ru", "Ru", "Ru", "Ru", "Ru", "Ru", "Ru", "Ru", "Ru", "Ru", "Ru", "Ru", "Ru", "Ru", "Ru", "Ru", "Ru", "Ru", "Ru", "Ru", "Ru", "Ru", "Ru", "Ru", "Ru", "Ru", "Ru", "Ru", "Ru", "Ru", "Ru", "Ru", "Ru", "Ru", "Ru", "Ru", "Ru", "Ru", "Ru", "Ru", "Ru", "Ru", "Ru", "Ru", "Ru", "Ru", "Ru", "Ru", "Ru", "Ru", "Ru", "Ru", "Ru", "Ru", "Ru", "Ru", "Ru", "Ru"], "cell": [[10.8148, 0.0, 0.0], [-5.4074, 9.365892, 0.0], [0.0, 0.0, 12.7848]], "positions": [[0.0, 0.0, 0.0], [0.0, 1.560982, 2.1308], [0.0, 0.0, 4.2616], [0.0, 1.560982, 6.3924], [0.0, 0.0, 8.5232], [0.0, 1.560982, 10.654], [-1.35185, 2.341473, 0.0], [-1.35185, 3.902455, 2.1308], [-1.35185, 2.341473, 4.2616], [-1.35185, 3.902455, 6.3924], [-1.35185, 2.341473, 8.5232], [-1.35185, 3.902455, 10.654], [-2.7037, 4.682946, 0.0], [-2.7037, 6.243928, 2.1308], [-2.7037, 4.682946, 4.2616], [-2.7037, 6.243928, 6.3924], [-2.7037, 4.682946, 8.5232], [-2.7037, 6.243928, 10.654], [-4.05555, 7.024419, 0.0], [-4.05555, 8.585401, 2.1308], [-4.05555, 7.024419, 4.2616], [-4.05555, 8.585401, 6.3924], [-4.05555, 7.024419, 8.5232], [-4.05555, 8.585401, 10.654], [2.7037, 0.0, 0.0], [2.7037, 1.560982, 2.1308], [2.7037, 0.0, 4.2616], [2.7037, 1.560982, 6.3924], [2.7037, 0.0, 8.5232], [2.7037, 1.560982, 10.654], [1.35185, 2.341473, 0.0], [1.35185, 3.902455, 2.1308], [1.35185, 2.341473, 4.2616], [1.35185, 3.902455, 6.3924], [1.35185, 2.341473, 8.5232], [1.35185, 3.902455, 10.654], [0.0, 4.682946, 0.0], [0.0, 6.243928, 2.1308], [0.0, 4.682946, 4.2616], [0.0, 6.243928, 6.3924], [0.0, 4.682946, 8.5232], [0.0, 6.243928, 10.654], [-1.35185, 7.024419, 0.0], [-1.35185, 8.585401, 2.1308], [-1.35185, 7.024419, 4.2616], [-1.35185, 8.585401, 6.3924], [-1.35185, 7.024419, 8.5232], [-1.35185, 8.585401, 10.654], [5.4074, 0.0, 0.0], [5.4074, 1.560982, 2.1308], [5.4074, 0.0, 4.2616], [5.4074, 1.560982, 6.3924], [5.4074, 0.0, 8.5232], [5.4074, 1.560982, 10.654], [4.05555, 2.341473, 0.0], [4.05555, 3.902455, 2.1308], [4.05555, 2.341473, 4.2616], [4.05555, 3.902455, 6.3924], [4.05555, 2.341473, 8.5232], [4.05555, 3.902455, 10.654], [2.7037, 4.682946, 0.0], [2.7037, 6.243928, 2.1308], [2.7037, 4.682946, 4.2616], [2.7037, 6.243928, 6.3924], [2.7037, 4.682946, 8.5232], [2.7037, 6.243928, 10.654], [1.35185, 7.024419, 0.0], [1.35185, 8.585401, 2.1308], [1.35185, 7.024419, 4.2616], [1.35185, 8.585401, 6.3924], [1.35185, 7.024419, 8.5232], [1.35185, 8.585401, 10.654], [8.1111, 0.0, 0.0], [8.1111, 1.560982, 2.1308], [8.1111, 0.0, 4.2616], [8.1111, 1.560982, 6.3924], [8.1111, 0.0, 8.5232], [8.1111, 1.560982, 10.654], [6.75925, 2.341473, 0.0], [6.75925, 3.902455, 2.1308], [6.75925, 2.341473, 4.2616], [6.75925, 3.902455, 6.3924], [6.75925, 2.341473, 8.5232], [6.75925, 3.902455, 10.654], [5.4074, 4.682946, 0.0], [5.4074, 6.243928, 2.1308], [5.4074, 4.682946, 4.2616], [5.4074, 6.243928, 6.3924], [5.4074, 4.682946, 8.5232], [5.4074, 6.243928, 10.654], [4.05555, 7.024419, 0.0], [4.05555, 8.585401, 2.1308], [4.05555, 7.024419, 4.2616], [4.05555, 8.585401, 6.3924], [4.05555, 7.024419, 8.5232], [4.05555, 8.585401, 10.654]]}, "relaxed_by_dft_angstrom": {"symbols": ["Ru", "Ru", "Ru", "Ru", "Ru", "Ru", "Ru", "Ru", "Ru", "Ru", "Ru", "Ru", "Ru", "Ru", "Ru", "Ru", "Ru", "Ru", "Ru", "Ru", "Ru", "Ru", "Ru", "Ru", "Ru", "Ru", "Ru", "Ru", "Ru", "Ru", "Ru", "Ru", "Ru", "Ru", "Ru", "Ru", "Ru", "Ru", "Ru", "Ru", "Ru", "Ru", "Ru", "Ru", "Ru", "Ru", "Ru", "Ru", "Ru", "Ru", "Ru", "Ru", "Ru", "Ru", "Ru", "Ru", "Ru", "Ru", "Ru", "Ru", "Ru", "Ru", "Ru", "Ru", "Ru", "Ru", "Ru", "Ru", "Ru", "Ru", "Ru", "Ru", "Ru", "Ru", "Ru", "Ru", "Ru", "Ru", "Ru", "Ru", "Ru", "Ru", "Ru", "Ru", "Ru", "Ru", "Ru", "Ru", "Ru", "Ru", "Ru", "Ru", "Ru", "Ru", "Ru", "Ru"], "cell": [[10.8148, 0.0, 0.0], [-5.4074, 9.365892, 0.0], [0.0, 0.0, 12.7848]], "positions": [[-0.0, -0.0, -0.0], [0.0, 1.560982, 2.1308], [-0.0, -0.0, 4.2616], [0.0, 1.560982, 6.3924], [-0.0, -0.0, 8.5232], [0.0, 1.560982, 10.654], [-1.35185, 2.341473, -0.0], [-1.35185, 3.902455, 2.1308], [-1.35185, 2.341473, 4.2616], [-1.35185, 3.902455, 6.3924], [-1.35185, 2.341473, 8.5232], [-1.35185, 3.902455, 10.654], [-2.7037, 4.682946, -0.0], [-2.7037, 6.243928, 2.1308], [-2.7037, 4.682946, 4.2616], [-2.7037, 6.243928, 6.3924], [-2.7037, 4.682946, 8.5232], [-2.7037, 6.243928, 10.654], [-4.05555, 7.024419, -0.0], [-4.05555, 8.585401, 2.1308], [-4.05555, 7.024419, 4.2616], [-4.05555, 8.585401, 6.3924], [-4.05555, 7.024419, 8.5232], [-4.05555, 8.585401, 10.654], [2.7037, -0.0, -0.0], [2.7037, 1.560982, 2.1308], [2.7037, -0.0, 4.2616], [2.7037, 1.560982, 6.3924], [2.7037, -0.0, 8.5232], [2.7037, 1.560982, 10.654], [1.35185, 2.341473, -0.0], [1.35185, 3.902455, 2.1308], [1.35185, 2.341473, 4.2616], [1.35185, 3.902455, 6.3924], [1.35185, 2.341473, 8.5232], [1.35185, 3.902455, 10.654], [-0.0, 4.682946, -0.0], [0.0, 6.243928, 2.1308], [-0.0, 4.682946, 4.2616], [0.0, 6.243928, 6.3924], [-0.0, 4.682946, 8.5232], [0.0, 6.243928, 10.654], [-1.35185, 7.024419, -0.0], [-1.35185, 8.585401, 2.1308], [-1.35185, 7.024419, 4.2616], [-1.35185, 8.585401, 6.3924], [-1.35185, 7.024419, 8.5232], [-1.35185, 8.585401, 10.654], [5.4074, -0.0, -0.0], [5.4074, 1.560982, 2.1308], [5.4074, -0.0, 4.2616], [5.4074, 1.560982, 6.3924], [5.4074, -0.0, 8.5232], [5.4074, 1.560982, 10.654], [4.05555, 2.341473, -0.0], [4.05555, 3.902455, 2.1308], [4.05555, 2.341473, 4.2616], [4.05555, 3.902455, 6.3924], [4.05555, 2.341473, 8.5232], [4.05555, 3.902455, 10.654], [2.7037, 4.682946, -0.0], [2.7037, 6.243928, 2.1308], [2.7037, 4.682946, 4.2616], [2.7037, 6.243928, 6.3924], [2.7037, 4.682946, 8.5232], [2.7037, 6.243928, 10.654], [1.35185, 7.024419, -0.0], [1.35185, 8.585401, 2.1308], [1.35185, 7.024419, 4.2616], [1.35185, 8.585401, 6.3924], [1.35185, 7.024419, 8.5232], [1.35185, 8.585401, 10.654], [8.1111, -0.0, -0.0], [8.1111, 1.560982, 2.1308], [8.1111, -0.0, 4.2616], [8.1111, 1.560982, 6.3924], [8.1111, -0.0, 8.5232], [8.1111, 1.560982, 10.654], [6.75925, 2.341473, -0.0], [6.75925, 3.902455, 2.1308], [6.75925, 2.341473, 4.2616], [6.75925, 3.902455, 6.3924], [6.75925, 2.341473, 8.5232], [6.75925, 3.902455, 10.654], [5.4074, 4.682946, -0.0], [5.4074, 6.243928, 2.1308], [5.4074, 4.682946, 4.2616], [5.4074, 6.243928, 6.3924], [5.4074, 4.682946, 8.5232], [5.4074, 6.243928, 10.654], [4.05555, 7.024419, -0.0], [4.05555, 8.585401, 2.1308], [4.05555, 7.024419, 4.2616], [4.05555, 8.585401, 6.3924], [4.05555, 7.024419, 8.5232], [4.05555, 8.585401, 10.654]]}}, {"cell": "grain with one Cu", "site": "in place of one Ru, 12 neighbours at 2.65–2.71 Å and the next at 3.77", "energy_from_the_grain_eV": 0.0, "k_mesh": [5, 5, 5], "energy_eV": -566246.9575862834, "stress_GPa": [[0.1717, -0.0, -0.0], [-0.0, 0.1717, -0.0], [-0.0, -0.0, 0.126]], "total_site_moment_bohr_magnetons": 0.0, "start_made_by": "relaxation in the learned potential PET-OMat", "start_angstrom": {"symbols": ["Cu", "Ru", "Ru", "Ru", "Ru", "Ru", "Ru", "Ru", "Ru", "Ru", "Ru", "Ru", "Ru", "Ru", "Ru", "Ru", "Ru", "Ru", "Ru", "Ru", "Ru", "Ru", "Ru", "Ru", "Ru", "Ru", "Ru", "Ru", "Ru", "Ru", "Ru", "Ru", "Ru", "Ru", "Ru", "Ru", "Ru", "Ru", "Ru", "Ru", "Ru", "Ru", "Ru", "Ru", "Ru", "Ru", "Ru", "Ru", "Ru", "Ru", "Ru", "Ru", "Ru", "Ru", "Ru", "Ru", "Ru", "Ru", "Ru", "Ru", "Ru", "Ru", "Ru", "Ru", "Ru", "Ru", "Ru", "Ru", "Ru", "Ru", "Ru", "Ru", "Ru", "Ru", "Ru", "Ru", "Ru", "Ru", "Ru", "Ru", "Ru", "Ru", "Ru", "Ru", "Ru", "Ru", "Ru", "Ru", "Ru", "Ru", "Ru", "Ru", "Ru", "Ru", "Ru", "Ru"], "cell": [[10.8148, 0.0, 0.0], [-5.4074, 9.365892, 0.0], [0.0, 0.0, 12.7848]], "positions": [[0.000944, 0.003896, 0.004883], [0.000944, 1.557047, 2.151855], [0.000944, 0.003896, 4.264933], [0.000944, 1.564516, 6.397283], [0.000944, 0.003896, 8.529633], [0.000944, 1.557047, 10.642711], [-1.358188, 2.353234, 0.004883], [-1.351269, 3.909747, 2.137936], [-1.350402, 2.345977, 4.265553], [-1.350813, 3.906514, 6.397283], [-1.350402, 2.345977, 8.529013], [-1.351269, 3.909747, 10.65663], [-2.700325, 4.688246, 0.004883], [-2.699996, 6.245812, 2.137936], [-2.702878, 4.686772, 4.2671], [-2.702569, 6.247823, 6.397283], [-2.702878, 4.686772, 8.527466], [-2.699996, 6.245812, 10.65663], [-4.051436, 7.018077, 0.004883], [-4.061388, 8.593213, 2.151855], [-4.053827, 7.028448, 4.265553], [-4.054919, 8.589478, 6.397283], [-4.053827, 7.028448, 8.529013], [-4.061388, 8.593213, 10.642711], [2.715096, 0.00627, 0.004883], [2.702464, 1.56362, 2.131607], [2.704919, 0.003156, 4.265553], [2.703077, 1.563974, 6.397283], [2.704919, 0.003156, 8.529013], [2.702464, 1.56362, 10.662959], [1.360076, 2.353234, 0.004883], [1.353157, 3.909747, 2.137936], [1.35229, 2.345977, 4.265553], [1.352701, 3.906514, 6.397283], [1.35229, 2.345977, 8.529013], [1.353157, 3.909747, 10.65663], [0.000944, 4.689234, 0.004883], [0.000944, 6.247824, 2.135849], [0.000944, 4.687579, 4.265155], [0.000944, 6.247824, 6.397283], [0.000944, 4.687579, 8.529411], [0.000944, 6.247824, 10.658717], [-1.348835, 7.027119, 0.004883], [-1.347784, 8.587913, 2.137936], [-1.350268, 7.027947, 4.265155], [-1.350811, 8.589136, 6.397283], [-1.350268, 7.027947, 8.529411], [-1.347784, 8.587913, 10.65663], [5.408344, 0.00109, 0.004883], [5.408344, 1.565229, 2.137414], [5.408344, 0.004037, 4.2671], [5.408344, 1.565009, 6.397283], [5.408344, 0.004037, 8.527466], [5.408344, 1.565229, 10.657152], [4.05733, 2.345852, 0.004883], [4.056798, 3.906176, 2.137414], [4.054522, 2.344231, 4.26549], [4.056607, 3.906286, 6.397283], [4.054522, 2.344231, 8.529077], [4.056798, 3.906176, 10.657152], [2.702214, 4.688246, 0.004883], [2.701884, 6.245812, 2.137936], [2.704766, 4.686772, 4.2671], [2.704457, 6.247823, 6.397283], [2.704766, 4.686772, 8.527466], [2.701884, 6.245812, 10.65663], [1.350723, 7.027119, 0.004883], [1.349672, 8.587913, 2.137936], [1.352156, 7.027947, 4.265155], [1.352699, 8.589136, 6.397283], [1.352156, 7.027947, 8.529411], [1.349672, 8.587913, 10.65663], [8.101593, 0.00627, 0.004883], [8.114224, 1.56362, 2.131607], [8.111769, 0.003156, 4.265553], [8.113611, 1.563974, 6.397283], [8.111769, 0.003156, 8.529013], [8.114224, 1.56362, 10.662959], [6.759358, 2.345852, 0.004883], [6.75989, 3.906176, 2.137414], [6.762166, 2.344231, 4.26549], [6.760081, 3.906286, 6.397283], [6.762166, 2.344231, 8.529077], [6.75989, 3.906176, 10.657152], [5.408344, 4.685877, 0.004883], [5.408344, 6.250341, 2.131607], [5.408344, 4.689119, 4.26549], [5.408344, 6.249633, 6.397283], [5.408344, 4.689119, 8.529077], [5.408344, 6.250341, 10.662959], [4.053324, 7.018077, 0.004883], [4.063276, 8.593213, 2.151855], [4.055716, 7.028448, 4.265553], [4.056808, 8.589478, 6.397283], [4.055716, 7.028448, 8.529013], [4.063276, 8.593213, 10.642711]]}, "relaxed_by_dft_angstrom": {"symbols": ["Cu", "Ru", "Ru", "Ru", "Ru", "Ru", "Ru", "Ru", "Ru", "Ru", "Ru", "Ru", "Ru", "Ru", "Ru", "Ru", "Ru", "Ru", "Ru", "Ru", "Ru", "Ru", "Ru", "Ru", "Ru", "Ru", "Ru", "Ru", "Ru", "Ru", "Ru", "Ru", "Ru", "Ru", "Ru", "Ru", "Ru", "Ru", "Ru", "Ru", "Ru", "Ru", "Ru", "Ru", "Ru", "Ru", "Ru", "Ru", "Ru", "Ru", "Ru", "Ru", "Ru", "Ru", "Ru", "Ru", "Ru", "Ru", "Ru", "Ru", "Ru", "Ru", "Ru", "Ru", "Ru", "Ru", "Ru", "Ru", "Ru", "Ru", "Ru", "Ru", "Ru", "Ru", "Ru", "Ru", "Ru", "Ru", "Ru", "Ru", "Ru", "Ru", "Ru", "Ru", "Ru", "Ru", "Ru", "Ru", "Ru", "Ru", "Ru", "Ru", "Ru", "Ru", "Ru", "Ru"], "cell": [[10.8148, 0.0, 0.0], [-5.4074, 9.365892, 0.0], [0.0, 0.0, 12.7848]], "positions": [[0.000944, 0.003896, 0.004883], [0.000944, 1.555104, 2.150329], [0.000944, 0.003896, 4.267042], [0.000944, 1.564071, 6.397283], [0.000944, 0.003896, 8.527524], [0.000944, 1.555104, 10.644237], [-1.354677, 2.349859, 0.004883], [-1.352681, 3.908923, 2.135591], [-1.348778, 2.346206, 4.262799], [-1.351558, 3.904876, 6.397283], [-1.348778, 2.346206, 8.531767], [-1.352681, 3.908923, 10.658975], [-2.702803, 4.686815, 0.004883], [-2.701416, 6.245001, 2.135591], [-2.70345, 4.686441, 4.267186], [-2.70436, 6.247997, 6.397283], [-2.70345, 4.686441, 8.52738], [-2.701416, 6.245001, 10.658975], [-4.052603, 7.022805, 0.004883], [-4.063071, 8.594184, 2.150329], [-4.052817, 7.02974, 4.262799], [-4.055305, 8.589701, 6.397283], [-4.052817, 7.02974, 8.531767], [-4.063071, 8.594184, 10.644237], [2.710418, 0.004917, 0.004883], [2.703333, 1.564122, 2.129348], [2.704305, 0.001634, 4.262799], [2.703231, 1.564062, 6.397283], [2.704305, 0.001634, 8.531767], [2.703333, 1.564122, 10.665218], [1.356565, 2.349859, 0.004883], [1.354569, 3.908923, 2.135591], [1.350666, 2.346206, 4.262799], [1.353447, 3.904876, 6.397283], [1.350666, 2.346206, 8.531767], [1.354569, 3.908923, 10.658975], [0.000944, 4.687902, 0.004883], [0.000944, 6.247824, 2.137865], [0.000944, 4.686055, 4.264758], [0.000944, 6.247824, 6.397283], [0.000944, 4.686055, 8.529809], [0.000944, 6.247824, 10.656701], [-1.349988, 7.027785, 0.004883], [-1.347791, 8.589549, 2.135591], [-1.351588, 7.028709, 4.264758], [-1.351858, 8.5906, 6.397283], [-1.351588, 7.028709, 8.529809], [-1.347791, 8.589549, 10.658975], [5.408344, 0.00395, 0.004883], [5.408344, 1.564803, 2.138634], [5.408344, 0.004698, 4.267186], [5.408344, 1.565, 6.397283], [5.408344, 0.004698, 8.52738], [5.408344, 1.564803, 10.655932], [4.055995, 2.345081, 0.004883], [4.056429, 3.906389, 2.138634], [4.053612, 2.343705, 4.264529], [4.0566, 3.90629, 6.397283], [4.053612, 2.343705, 8.530037], [4.056429, 3.906389, 10.655932], [2.704691, 4.686815, 0.004883], [2.703305, 6.245001, 2.135591], [2.705338, 4.686441, 4.267186], [2.706248, 6.247997, 6.397283], [2.705338, 4.686441, 8.52738], [2.703305, 6.245001, 10.658975], [1.351876, 7.027785, 0.004883], [1.349679, 8.589549, 2.135591], [1.353476, 7.028709, 4.264758], [1.353746, 8.5906, 6.397283], [1.353476, 7.028709, 8.529809], [1.349679, 8.589549, 10.658975], [8.10627, 0.004917, 0.004883], [8.113355, 1.564122, 2.129348], [8.112383, 0.001634, 4.262799], [8.113457, 1.564062, 6.397283], [8.112383, 0.001634, 8.531767], [8.113355, 1.564122, 10.665218], [6.760693, 2.345081, 0.004883], [6.760259, 3.906389, 2.138634], [6.763076, 2.343705, 4.264529], [6.760088, 3.90629, 6.397283], [6.763076, 2.343705, 8.530037], [6.760259, 3.906389, 10.655932], [5.408344, 4.687418, 0.004883], [5.408344, 6.249338, 2.129348], [5.408344, 4.690171, 4.264529], [5.408344, 6.249456, 6.397283], [5.408344, 4.690171, 8.530037], [5.408344, 6.249338, 10.665218], [4.054491, 7.022805, 0.004883], [4.064959, 8.594184, 2.150329], [4.054705, 7.02974, 4.262799], [4.057193, 8.589701, 6.397283], [4.054705, 7.02974, 8.531767], [4.064959, 8.594184, 10.644237]]}}, {"cell": "close-packed stack, pure, with no fault", "k_mesh": [17, 17, 6], "energy_eV": -141376.86864928063, "stress_GPa": [[-0.0061, -0.0, -0.0], [-0.0, -0.0061, 0.0], [-0.0, 0.0, -0.0593]], "total_site_moment_bohr_magnetons": 0.0, "start_made_by": "the ideal lattice", "start_angstrom": {"symbols": ["Ru", "Ru", "Ru", "Ru", "Ru", "Ru", "Ru", "Ru", "Ru", "Ru", "Ru", "Ru", "Ru", "Ru", "Ru", "Ru", "Ru", "Ru", "Ru", "Ru", "Ru", "Ru", "Ru", "Ru"], "cell": [[5.408, 0.0, 0.0], [2.704, 4.683465, 0.0], [0.0, 0.0, 12.786]], "positions": [[0.0, 0.0, 0.0], [6.76, 3.902888, 2.131], [1.352, 2.341733, 0.0], [5.408, 1.561155, 2.131], [2.704, 0.0, 0.0], [4.056, 3.902888, 2.131], [4.056, 2.341733, 0.0], [2.704, 1.561155, 2.131], [0.0, 0.0, 4.262], [6.76, 3.902888, 6.393], [1.352, 2.341733, 4.262], [5.408, 1.561155, 6.393], [2.704, 0.0, 4.262], [4.056, 3.902888, 6.393], [4.056, 2.341733, 4.262], [2.704, 1.561155, 6.393], [0.0, 0.0, 8.524], [6.76, 3.902888, 10.655], [1.352, 2.341733, 8.524], [5.408, 1.561155, 10.655], [2.704, 0.0, 8.524], [4.056, 3.902888, 10.655], [4.056, 2.341733, 8.524], [2.704, 1.561155, 10.655]]}, "relaxed_by_dft_angstrom": {"symbols": ["Ru", "Ru", "Ru", "Ru", "Ru", "Ru", "Ru", "Ru", "Ru", "Ru", "Ru", "Ru", "Ru", "Ru", "Ru", "Ru", "Ru", "Ru", "Ru", "Ru", "Ru", "Ru", "Ru", "Ru"], "cell": [[5.408, 0.0, 0.0], [2.704, 4.683465, 0.0], [0.0, 0.0, 12.786]], "positions": [[-0.0, 0.0, -0.0], [6.76, 3.902888, 2.131], [1.352, 2.341733, -0.0], [5.408, 1.561155, 2.131], [2.704, 0.0, -0.0], [4.056, 3.902888, 2.131], [4.056, 2.341733, -0.0], [2.704, 1.561155, 2.131], [-0.0, 0.0, 4.262], [6.76, 3.902888, 6.393], [1.352, 2.341733, 4.262], [5.408, 1.561155, 6.393], [2.704, 0.0, 4.262], [4.056, 3.902888, 6.393], [4.056, 2.341733, 4.262], [2.704, 1.561155, 6.393], [-0.0, 0.0, 8.524], [6.76, 3.902888, 10.655], [1.352, 2.341733, 8.524], [5.408, 1.561155, 10.655], [2.704, 0.0, 8.524], [4.056, 3.902888, 10.655], [4.056, 2.341733, 8.524], [2.704, 1.561155, 10.655]]}}, {"cell": "close-packed stack, pure, with a fault", "k_mesh": [17, 17, 6], "energy_eV": -141375.7587891387, "stress_GPa": [[0.8181, -0.0008, 0.0001], [-0.0008, 0.8171, -0.0001], [0.0001, -0.0001, -4.6224]], "total_site_moment_bohr_magnetons": 0.0, "start_made_by": "the ideal lattice", "start_angstrom": {"symbols": ["Ru", "Ru", "Ru", "Ru", "Ru", "Ru", "Ru", "Ru", "Ru", "Ru", "Ru", "Ru", "Ru", "Ru", "Ru", "Ru", "Ru", "Ru", "Ru", "Ru", "Ru", "Ru", "Ru", "Ru"], "cell": [[5.408, 0.0, 0.0], [2.704, 4.683465, 0.0], [-1.352, 0.780578, 12.786]], "positions": [[0.0, 0.0, 0.0], [6.76, 3.902888, 2.131], [1.352, 2.341733, 0.0], [5.408, 1.561155, 2.131], [2.704, 0.0, 0.0], [4.056, 3.902888, 2.131], [4.056, 2.341733, 0.0], [2.704, 1.561155, 2.131], [2.704, 4.683465, 4.262], [1.352, 3.902888, 6.393], [1.352, 2.341733, 4.262], [0.0, 1.561155, 6.393], [5.408, 4.683465, 4.262], [4.056, 3.902888, 6.393], [4.056, 2.341733, 4.262], [2.704, 1.561155, 6.393], [2.704, 4.683465, 8.524], [1.352, 3.902888, 10.655], [1.352, 2.341733, 8.524], [0.0, 1.561155, 10.655], [5.408, 4.683465, 8.524], [4.056, 3.902888, 10.655], [4.056, 2.341733, 8.524], [2.704, 1.561155, 10.655]]}, "relaxed_by_dft_angstrom": {"symbols": ["Ru", "Ru", "Ru", "Ru", "Ru", "Ru", "Ru", "Ru", "Ru", "Ru", "Ru", "Ru", "Ru", "Ru", "Ru", "Ru", "Ru", "Ru", "Ru", "Ru", "Ru", "Ru", "Ru", "Ru"], "cell": [[5.408, 0.0, 0.0], [2.704, 4.683465, 0.0], [-1.352, 0.780578, 12.786]], "positions": [[3.4e-05, -2e-05, 0.042559], [6.760016, 3.902878, 2.158645], [1.352034, 2.341713, 0.042559], [5.408016, 1.561146, 2.158645], [2.704034, -2e-05, 0.042559], [4.056016, 3.902878, 2.158645], [4.056034, 2.341713, 0.042559], [2.704016, 1.561146, 2.158645], [2.704011, 4.683459, 4.260442], [1.351989, 3.902894, 6.394558], [1.352011, 2.341726, 4.260442], [-1.1e-05, 1.561162, 6.394558], [5.408011, 4.683459, 4.260442], [4.055989, 3.902894, 6.394558], [4.056011, 2.341726, 4.260442], [2.703989, 1.561162, 6.394558], [2.703984, 4.683475, 8.496355], [1.351966, 3.902908, 10.612441], [1.351984, 2.341742, 8.496355], [-3.4e-05, 1.561175, 10.612441], [5.407984, 4.683475, 8.496355], [4.055966, 3.902908, 10.612441], [4.055984, 2.341742, 8.496355], [2.703966, 1.561175, 10.612441]]}}, {"cell": "close-packed stack, one Cu, with no fault", "k_mesh": [17, 17, 6], "energy_eV": -142116.16465586517, "stress_GPa": [[-0.2498, -0.0, -0.0], [-0.0, -0.2498, -0.0], [-0.0, -0.0, -0.5481]], "total_site_moment_bohr_magnetons": 0.0, "start_made_by": "the ideal lattice", "start_angstrom": {"symbols": ["Cu", "Ru", "Ru", "Ru", "Ru", "Ru", "Ru", "Ru", "Ru", "Ru", "Ru", "Ru", "Ru", "Ru", "Ru", "Ru", "Ru", "Ru", "Ru", "Ru", "Ru", "Ru", "Ru", "Ru"], "cell": [[5.4, 0.0, 0.0], [2.7, 4.676537, 0.0], [0.0, 0.0, 12.768]], "positions": [[0.0, 0.0, 0.0], [6.75, 3.897114, 2.128], [1.35, 2.338269, 0.0], [5.4, 1.558846, 2.128], [2.7, 0.0, 0.0], [4.05, 3.897114, 2.128], [4.05, 2.338269, 0.0], [2.7, 1.558846, 2.128], [0.0, 0.0, 4.256], [6.75, 3.897114, 6.384], [1.35, 2.338269, 4.256], [5.4, 1.558846, 6.384], [2.7, 0.0, 4.256], [4.05, 3.897114, 6.384], [4.05, 2.338269, 4.256], [2.7, 1.558846, 6.384], [0.0, 0.0, 8.512], [6.75, 3.897114, 10.64], [1.35, 2.338269, 8.512], [5.4, 1.558846, 10.64], [2.7, 0.0, 8.512], [4.05, 3.897114, 10.64], [4.05, 2.338269, 8.512], [2.7, 1.558846, 10.64]]}, "relaxed_by_dft_angstrom": {"symbols": ["Cu", "Ru", "Ru", "Ru", "Ru", "Ru", "Ru", "Ru", "Ru", "Ru", "Ru", "Ru", "Ru", "Ru", "Ru", "Ru", "Ru", "Ru", "Ru", "Ru", "Ru", "Ru", "Ru", "Ru"], "cell": [[5.4, 0.0, 0.0], [2.7, 4.676537, 0.0], [0.0, 0.0, 12.768]], "positions": [[-0.0, 0.0, -0.0], [6.763142, 3.904702, 2.142191], [1.350301, 2.338095, 0.0], [5.4, 1.543671, 2.142191], [2.7, 0.000348, -0.0], [4.036858, 3.904702, 2.142191], [4.049699, 2.338095, -0.0], [2.7, 1.558846, 2.109426], [-0.0, 0.0, 4.260115], [6.751596, 3.898036, 6.384], [1.349069, 2.338806, 4.245777], [5.4, 1.557003, 6.384], [2.7, -0.001074, 4.245777], [4.048404, 3.898036, 6.384], [4.050931, 2.338806, 4.245777], [2.7, 1.558846, 6.384], [-0.0, 0.0, 8.507885], [6.763142, 3.904702, 10.625809], [1.349069, 2.338806, 8.522223], [5.4, 1.543671, 10.625809], [2.7, -0.001074, 8.522223], [4.036858, 3.904702, 10.625809], [4.050931, 2.338806, 8.522223], [2.7, 1.558846, 10.658574]]}}, {"cell": "close-packed stack, one Cu in layer 1 from a fault", "k_mesh": [17, 17, 6], "energy_eV": -142115.41062215308, "stress_GPa": [[0.3785, 0.0186, 0.0456], [0.0186, 0.4, -0.0263], [0.0456, -0.0263, -4.6788]], "total_site_moment_bohr_magnetons": 0.0, "start_made_by": "the ideal lattice", "start_angstrom": {"symbols": ["Cu", "Ru", "Ru", "Ru", "Ru", "Ru", "Ru", "Ru", "Ru", "Ru", "Ru", "Ru", "Ru", "Ru", "Ru", "Ru", "Ru", "Ru", "Ru", "Ru", "Ru", "Ru", "Ru", "Ru"], "cell": [[5.4, 0.0, 0.0], [2.7, 4.676537, 0.0], [-1.35, 0.779423, 12.768]], "positions": [[0.0, 0.0, 0.0], [6.75, 3.897114, 2.128], [1.35, 2.338269, 0.0], [5.4, 1.558846, 2.128], [2.7, 0.0, 0.0], [4.05, 3.897114, 2.128], [4.05, 2.338269, 0.0], [2.7, 1.558846, 2.128], [2.7, 4.676537, 4.256], [1.35, 3.897114, 6.384], [1.35, 2.338269, 4.256], [0.0, 1.558846, 6.384], [5.4, 4.676537, 4.256], [4.05, 3.897114, 6.384], [4.05, 2.338269, 4.256], [2.7, 1.558846, 6.384], [2.7, 4.676537, 8.512], [1.35, 3.897114, 10.64], [1.35, 2.338269, 8.512], [-0.0, 1.558846, 10.64], [5.4, 4.676537, 8.512], [4.05, 3.897114, 10.64], [4.05, 2.338269, 8.512], [2.7, 1.558846, 10.64]]}, "relaxed_by_dft_angstrom": {"symbols": ["Cu", "Ru", "Ru", "Ru", "Ru", "Ru", "Ru", "Ru", "Ru", "Ru", "Ru", "Ru", "Ru", "Ru", "Ru", "Ru", "Ru", "Ru", "Ru", "Ru", "Ru", "Ru", "Ru", "Ru"], "cell": [[5.4, 0.0, 0.0], [2.7, 4.676537, 0.0], [-1.35, 0.779423, 12.768]], "positions": [[-0.000728, 0.000421, -0.004373], [6.766492, 3.908728, 2.162376], [1.330675, 2.349426, 0.045639], [5.398188, 1.538756, 2.162376], [2.697901, -0.023434, 0.042539], [4.032245, 3.907365, 2.166183], [4.069245, 2.351804, 0.042539], [2.700818, 1.558374, 2.142134], [2.701314, 4.675778, 4.256965], [1.350298, 3.897261, 6.386889], [1.34679, 2.340122, 4.254557], [2.2e-05, 1.558514, 6.386889], [5.398792, 4.671307, 4.247733], [4.050903, 3.896593, 6.397166], [4.053926, 2.34193, 4.247733], [2.701325, 1.558081, 6.362172], [2.697597, 4.677925, 8.481488], [1.346636, 3.86449, 10.595004], [1.350387, 2.338046, 8.519285], [0.026572, 1.578071, 10.595004], [5.403655, 4.680015, 8.489217], [4.056818, 3.893178, 10.619927], [4.048816, 2.333365, 8.489217], [2.671314, 1.575408, 10.59134]]}}, {"cell": "close-packed stack, one Cu in layer 2 from a fault", "k_mesh": [17, 17, 6], "energy_eV": -142115.29313798956, "stress_GPa": [[0.8969, -0.0017, -0.0031], [-0.0017, 0.8949, 0.0018], [-0.0031, 0.0018, -5.2052]], "total_site_moment_bohr_magnetons": 0.0, "start_made_by": "the ideal lattice", "start_angstrom": {"symbols": ["Ru", "Cu", "Ru", "Ru", "Ru", "Ru", "Ru", "Ru", "Ru", "Ru", "Ru", "Ru", "Ru", "Ru", "Ru", "Ru", "Ru", "Ru", "Ru", "Ru", "Ru", "Ru", "Ru", "Ru"], "cell": [[5.4, 0.0, 0.0], [2.7, 4.676537, 0.0], [-1.35, 0.779423, 12.768]], "positions": [[0.0, 0.0, 0.0], [6.75, 3.897114, 2.128], [1.35, 2.338269, 0.0], [5.4, 1.558846, 2.128], [2.7, 0.0, 0.0], [4.05, 3.897114, 2.128], [4.05, 2.338269, 0.0], [2.7, 1.558846, 2.128], [2.7, 4.676537, 4.256], [1.35, 3.897114, 6.384], [1.35, 2.338269, 4.256], [0.0, 1.558846, 6.384], [5.4, 4.676537, 4.256], [4.05, 3.897114, 6.384], [4.05, 2.338269, 4.256], [2.7, 1.558846, 6.384], [2.7, 4.676537, 8.512], [1.35, 3.897114, 10.64], [1.35, 2.338269, 8.512], [-0.0, 1.558846, 10.64], [5.4, 4.676537, 8.512], [4.05, 3.897114, 10.64], [4.05, 2.338269, 8.512], [2.7, 1.558846, 10.64]]}, "relaxed_by_dft_angstrom": {"symbols": ["Ru", "Cu", "Ru", "Ru", "Ru", "Ru", "Ru", "Ru", "Ru", "Ru", "Ru", "Ru", "Ru", "Ru", "Ru", "Ru", "Ru", "Ru", "Ru", "Ru", "Ru", "Ru", "Ru", "Ru"], "cell": [[5.4, 0.0, 0.0], [2.7, 4.676537, 0.0], [-1.35, 0.779423, 12.768]], "positions": [[0.016355, 0.012527, 0.014646], [6.748187, 3.898161, 2.138266], [1.347329, 2.317841, 0.014646], [5.399439, 1.55917, 2.161742], [2.679355, 0.011919, 0.013411], [4.050708, 3.896668, 2.15861], [4.054681, 2.335566, 0.068877], [2.700741, 1.558455, 2.15861], [2.687828, 4.667461, 4.26941], [1.350425, 3.896869, 6.369904], [1.351774, 2.353348, 4.26941], [-0.000107, 1.558908, 6.381982], [5.413678, 4.66864, 4.280978], [4.050672, 3.897879, 6.375383], [4.050482, 2.337991, 4.242073], [2.699674, 1.557881, 6.375383], [2.700262, 4.675793, 8.479751], [1.337845, 3.904132, 10.588034], [1.350776, 2.338414, 8.479751], [0.003325, 1.556926, 10.68185], [5.400447, 4.676279, 8.491526], [4.061469, 3.908357, 10.602255], [4.048655, 2.339045, 8.461247], [2.695998, 1.543292, 10.602255]]}}, {"cell": "close-packed stack, one Cu in layer 3 from a fault", "k_mesh": [17, 17, 6], "energy_eV": -142115.14666034357, "stress_GPa": [[0.5539, 0.0007, 0.0162], [0.0007, 0.5547, -0.0094], [0.0162, -0.0094, -4.7657]], "total_site_moment_bohr_magnetons": 0.0, "start_made_by": "the ideal lattice", "start_angstrom": {"symbols": ["Ru", "Ru", "Ru", "Ru", "Ru", "Ru", "Ru", "Ru", "Cu", "Ru", "Ru", "Ru", "Ru", "Ru", "Ru", "Ru", "Ru", "Ru", "Ru", "Ru", "Ru", "Ru", "Ru", "Ru"], "cell": [[5.4, 0.0, 0.0], [2.7, 4.676537, 0.0], [-1.35, 0.779423, 12.768]], "positions": [[0.0, 0.0, 0.0], [6.75, 3.897114, 2.128], [1.35, 2.338269, 0.0], [5.4, 1.558846, 2.128], [2.7, 0.0, 0.0], [4.05, 3.897114, 2.128], [4.05, 2.338269, 0.0], [2.7, 1.558846, 2.128], [2.7, 4.676537, 4.256], [1.35, 3.897114, 6.384], [1.35, 2.338269, 4.256], [0.0, 1.558846, 6.384], [5.4, 4.676537, 4.256], [4.05, 3.897114, 6.384], [4.05, 2.338269, 4.256], [2.7, 1.558846, 6.384], [2.7, 4.676537, 8.512], [1.35, 3.897114, 10.64], [1.35, 2.338269, 8.512], [-0.0, 1.558846, 10.64], [5.4, 4.676537, 8.512], [4.05, 3.897114, 10.64], [4.05, 2.338269, 8.512], [2.7, 1.558846, 10.64]]}, "relaxed_by_dft_angstrom": {"symbols": ["Ru", "Ru", "Ru", "Ru", "Ru", "Ru", "Ru", "Ru", "Cu", "Ru", "Ru", "Ru", "Ru", "Ru", "Ru", "Ru", "Ru", "Ru", "Ru", "Ru", "Ru", "Ru", "Ru", "Ru"], "cell": [[5.4, 0.0, 0.0], [2.7, 4.676537, 0.0], [-1.35, 0.779423, 12.768]], "positions": [[0.005443, -0.003142, 0.02833], [6.772968, 3.914125, 2.148368], [1.32812, 2.350901, 0.05084], [5.396752, 1.53045, 2.148368], [2.694862, -0.026755, 0.049252], [4.02596, 3.910994, 2.145319], [4.070601, 2.356095, 0.049252], [2.700416, 1.558606, 2.176575], [2.701425, 4.675714, 4.274424], [1.36149, 3.906049, 6.393814], [1.349179, 2.338743, 4.252401], [-0.001992, 1.544428, 6.393814], [5.398714, 4.676313, 4.25202], [4.039475, 3.903191, 6.398879], [4.049551, 2.339494, 4.25202], [2.701887, 1.557756, 6.36122], [2.698669, 4.677305, 8.486583], [1.342433, 3.870709, 10.603401], [1.351464, 2.337423, 8.470978], [0.019084, 1.578602, 10.603401], [5.401828, 4.677839, 8.4749], [4.057108, 3.893011, 10.61527], [4.049787, 2.336035, 8.4749], [2.684774, 1.567637, 10.57567]]}}], "run_times": ["r²SCAN lattice constants in the DFT code (2 atoms): 54 s on 16 vCPUs (Intel Xeon).", "r²SCAN equation of state in the DFT code (2 atoms): 19 s on 16 vCPUs (AMD EPYC).", "vibrations with the learned potential PET-OMat (96 atoms): 56 s on 16 vCPUs (AMD EPYC).", "search for sites, and vibrations, with the learned potential PET-OMat (96 atoms): 71 s on 16 vCPUs (AMD EPYC).", "r²SCAN relaxation, 4 runs (24 to 96 atoms): 39 to 291 s each on 16 vCPUs (AMD EPYC, Intel Xeon).", "r²SCAN relaxation, 4 runs (24 atoms): 171 to 635 s each on 60 vCPUs (AMD EPYC).", "search for states of lower symmetry with the learned potential PET-OMat (24 atoms): 16 s on 16 vCPUs (Intel Xeon)."]}